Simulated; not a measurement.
{"formula": "YHAt2", "space_group": "P6_3/mmc", "property": "refractive index and optical absorption", "method": {"name": "r²SCAN+rVV10 by independent particles, moved to HSE06's gap, without excitons, local fields, phonons or spin–orbit coupling", "program": "dft", "known_error": "In our tests on 54 crystals with direct gaps over 1.2 eV, it missed the refractive index measured below the gap by 3% on average, while Abbe numbers were about a quarter too high, and absorption near the edge was often only half the measured."}, "notes": ["Local fields would lower the index and the absorption most for light polarised perpendicular to its layers. In our tests on four layered semiconductors, that index less the one within the layers was 0.2 to 0.6 too high, so a large birefringence may be half the real one, and a small one many times too small or of the wrong sign. If p, d or f levels of At form a band edge, spin–orbit coupling mixes them, which can brighten a weak or forbidden transition, though not one that parity forbids.", "The onsets rest on HSE06's gap, which is too narrow in such halides, and leave out excitons, which lower a real edge and so take back part of that error. In our tests on five, that gap lay from 1.5 eV under the measured edge of absorption to 0.3 above it.", "The remaining notes are on the crystal's structure and ground state.", "Nearly all the compounds of At from which the hull is built are copies of like elements' compounds, so a missing competing phase is likelier than usual.", "Spin–orbit coupling, left out unless a result names it, is strong in At. In our r²SCAN tests it raised four astatides' formation energies by 0.2 eV per At atom, lowered KAtF₄'s by as much, and narrowed the astatides' gaps by up to 0.9 eV.", "The gap in r²SCAN+rVV10 is typically 20 to 30% too narrow, by our tests.", "With spin–orbit coupling a gap in r²SCAN+rVV10 is usually too narrow, so it needn't be nearer the real one than the gap without."], "caution": "Some of these results are doubtful; see the notes after them.", "structure": {"cell": {"a": 4.054, "c": 15.925}, "sites": [["Y", "2b", 0, 0, 0.25], ["H", "2c", "1/3", "2/3", 0.25], ["At", "4f", "1/3", "2/3", 0.6116]], "relaxed_in": "r²SCAN+rVV10", "starting_structure": "a guess, made by putting other elements into another crystal's structure, with its cell estimated from like compounds, by learned potentials and a fit to DFT's volumes"}, "values": {"refractive_index_at_long_wavelengths": 2.48, "electronic_permittivity": 6.16, "refractive_index_at_589_nm": 2.64, "refractive_index_at_589_nm_by_polarisation": {"across c": 2.65, "along c": 2.63}, "birefringence_at_long_wavelengths": 0.001, "birefringence_at_589_nm": 0.016, "abbe_number": 12, "onset_of_direct_absorption_at_1_per_μm_eV": 3.51, "onset_above_band_gap_eV": 0.35, "onset_of_direct_absorption_at_10_per_μm_eV": 3.64, "direct_absorption_at_589_nm_per_μm": 0, "efficiency_of_an_ideal_solar_cell_0.5_μm_thick_by_direct_absorption_percent": 1.1}, "ground_state": {"method": "r²SCAN+rVV10", "program": "dft", "energy_above_hull_meV_per_atom": 0, "magnetic_order": "none"}, "notes_on_the_results": {"notes": ["Every transition is moved up by 0.34 eV, which makes the least direct gap 3.45 eV, as in HSE06. The band gap in HSE06 is 3.15 eV, and without phonons nothing is absorbed between the two.", "The transition across r²SCAN+rVV10's least direct gap, at Γ, is forbidden or nearly so: its Kane energy 2|p|²/m is under 0.01 eV. The first transition at that point whose mean Kane energy is 1 eV or more lies 0.25 eV higher.", "The polarisations' onsets lie close together: their spread, from where one reaches 1 per μm to where all do, is 0.06 eV.", "Up to 10 eV, the mean ε₂, smoothed by 0.1 eV, has peaks of 12 at 5.7 eV and 5.6 at 8.4 eV.", "Sunlight (AM1.5G) offers 1.2 mA/cm² above the band gap of 3.15 eV, of which a film 500 nm thick on a mirror, with no reflection at its front, absorbs 0.4 by direct transitions. With only the radiative loss of a perfect absorber with that gap, a film's efficiency would be 1.1%. With so indirect a gap a real film also absorbs with a phonon's help, as silicon does, and could be far more efficient.", "Spin–orbit coupling, which is left out, narrows the least direct gap by 0.81 eV, and may move the onsets by as much. The Abbe number would be lower, with the edge so near to blue light. A solar cell's efficiency could be far from this one."]}, "run_times": {"this_property": ["HSE06 single point with band energies (8 atoms, 72 k-points, bands at 2 k-points): 43 s on 16 vCPUs (Intel Xeon).", "r²SCAN+rVV10 single point with independent-particle optics, 2 runs (8 atoms, 98 k-points): 32 s (1 k-point for the optics, 28 empty bands) and 4.6 min (51 empty bands, k·p interpolation between the k-points) on 4 vCPUs (Intel Xeon).", "Together these used 32 vCPU-minutes."]}}